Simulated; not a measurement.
{"formula": "Sr2CaAsN", "space_group": "P4/mmm", "property": "spin–orbit splittings at the band edges", "method": {"name": "r²SCAN with spin–orbit coupling", "program": "dft", "known_error": "In our tests on 11 semiconductors with no atom heavier than tellurium, r²SCAN's split-off energies were typically 5% under the measured ones (in Carrier and Wei, arXiv:cond-mat/0403409), while its gaps are usually too narrow, and its spin splittings have had only one test against measurement (Sakano et al., arXiv:1205.3005)."}, "notes": ["The bands, and so the gap, were made self-consistent with spin–orbit coupling, with no atom moved.", "The crystal has an inversion, which with time reversal keeps every level twofold, so no band's spins are split."], "caution": "The crystal's structure or ground state is in some doubt; see the notes after the results.", "values": {"r²SCAN_gap_without_the_coupling_eV": 0.58, "r²SCAN_gap_with_the_coupling_eV": 0.56, "valence_top_at": "Γ", "conduction_bottom_at": "Γ", "valence_spin_splitting_meV": 0, "valence_spin_splitting_coefficient_α_eV_Å": 0, "conduction_spin_splitting_meV": 0, "conduction_spin_splitting_coefficient_α_eV_Å": 0}, "structure": {"cell": {"a": 5.068, "c": 4.749}, "sites": [["Sr", "2e", 0, 0.5, 0.5], ["Ca", "1a", 0, 0, 0], ["As", "1c", 0.5, 0.5, 0], ["N", "1b", 0, 0, 0.5]], "relaxed_in": "r²SCAN+rVV10", "starting_structure": "a calculated one from the Alexandria database"}, "ground_state": {"method": "r²SCAN+rVV10", "program": "dft", "energy_above_hull_meV_per_atom": 34, "magnetic_order": "none"}, "notes_on_the_results": {"notes": ["Without the coupling, the valence edge at Γ has three levels within 161 meV. With it, the second pair of levels there lies 25 meV lower than the first, and the third 191 meV lower. The closest fit to one threefold level has a split-off energy of 55 meV. That doesn't count as a value, since the fit misses one of the levels by 7.6 meV.", "Without the coupling, the conduction edge isn't a threefold level that lies clear of the other bands, so it gets no split-off energy.", "The remaining notes are on the crystal's structure and ground state.", "At its size, the gap in r²SCAN+rVV10 is typically 20 to 40% too narrow, by our tests, and can be under half the real one."]}, "run_times": {"this_property": ["r²SCAN single point, 2 runs (5 atoms): 6 s (5×5×5 k-mesh) and 7 s (320 k-points) on 4 vCPUs (AMD EPYC).", "r²SCAN single point with band energies, 2 runs (5 atoms, 180 k-points): 7 s (bands at 3 k-points) and 10 s (bands at 113 k-points) on 4 vCPUs (AMD EPYC).", "r²SCAN+SOC single point with band energies (5 atoms, 128 k-points, with a search for the band edges over many further k-points): 6 s on 16 vCPUs (AMD EPYC).", "Together these used 3.6 vCPU-minutes."]}}